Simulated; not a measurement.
{"series": "The resistance of the Σ33 (441)[1-10] symmetric tilt boundary in cubic conductors", "what_changes": "the conductor, and with it any crystal structure and the boundary's lowest form, such as which element lies on its plane", "about": "These values are gathered from the members' own records, and the series may have further members that aren't given here. A pair of members is compared in the methods that have both. The methods disagree on it if two put it in opposite orders, each by more than any stated margin, and it's otherwise too close to tell if one is within that margin. Signs are counted likewise. A percentage is null where the mean size is within the margin. Agreement between methods doesn't show that they're right.", "quantities": [{"quantity": "the specific resistance at 300 K, in fΩ m²", "methods_and_checks": [{"for": ["Cu (fcc)", "Ag (fcc)", "Al (fcc)", "Mo (bcc)", "Rh (fcc)"], "about": "Landauer transmission from plane-wave DFT, in r²SCAN, PBEsol and LAK (the meta-GGA of Lebeda, Aschebrock and Kümmel), across one flat, ordered boundary that r²SCAN relaxed from potentials' proposals. The resistance leaves out the perfect crystals' ballistic one. This method missed its lab check. As a share of what measured polycrystals show for each boundary crossed, which is itself uncertain by up to twofold, the median resistance of clean coincidence boundaries was about 90% in Al, 20% in Cu and 20% in Ni. Against less certain measurements it was about 50% in Au and 80% in Mo. Aluminium's coherent twin resisted 9 times as much as in its one measurement, in each of two programs. Earlier studies by this method missed too, as real boundaries in bulk metals resisted more than the calculated ones."}, {"for": ["Au (fcc)", "Ir (fcc)", "Ta (bcc)", "W (bcc)"], "about": "Landauer transmission from plane-wave DFT, in r²SCAN, PBEsol, LAK (the meta-GGA of Lebeda, Aschebrock and Kümmel) and PBEsol+SOC (with spin–orbit coupling), across one flat, ordered boundary that r²SCAN relaxed from potentials' proposals. The resistance leaves out the perfect crystals' ballistic one. This method missed its lab check. As a share of what measured polycrystals show for each boundary crossed, which is itself uncertain by up to twofold, the median resistance of clean coincidence boundaries was about 90% in Al, 20% in Cu and 20% in Ni. Against less certain measurements it was about 50% in Au and 80% in Mo. Aluminium's coherent twin resisted 9 times as much as in its one measurement, in each of two programs. Earlier studies by this method missed too, as real boundaries in bulk metals resisted more than the calculated ones."}, {"for": ["CoAl (CsCl type)"], "about": "The resistance leaves out the perfect crystals' ballistic one. We found no usable measurement of the resistance of a boundary or fault in such a compound. On elemental metals' clean boundaries this method missed its lab check, as in earlier studies, since real polycrystals resisted up to several times as much."}, {"for": ["IrAl (CsCl type)"], "about": "Landauer transmission from plane-wave DFT, in r²SCAN, PBEsol, LAK (the meta-GGA of Lebeda, Aschebrock and Kümmel) and PBEsol+SOC (with spin–orbit coupling), across one flat, ordered boundary that r²SCAN relaxed from potentials' proposals. The resistance leaves out the perfect crystals' ballistic one. We found no usable measurement of the resistance of a boundary or fault in such a compound. On elemental metals' clean boundaries this method missed its lab check, as in earlier studies, since real polycrystals resisted up to several times as much."}, {"for": ["NiAl (CsCl type)", "RhAl (CsCl type)", "RuAl (CsCl type)", "TiN (rock salt)"], "about": "Landauer transmission from plane-wave DFT, in r²SCAN, PBEsol and LAK (the meta-GGA of Lebeda, Aschebrock and Kümmel), across one flat, ordered boundary that r²SCAN relaxed from potentials' proposals. The resistance leaves out the perfect crystals' ballistic one. We found no usable measurement of the resistance of a boundary or fault in such a compound. On elemental metals' clean boundaries this method missed its lab check, as in earlier studies, since real polycrystals resisted up to several times as much."}, {"for": ["Pd (fcc)"], "about": "The resistance leaves out the perfect crystals' ballistic one. This method missed its lab check. As a share of what measured polycrystals show for each boundary crossed, which is itself uncertain by up to twofold, the median resistance of clean coincidence boundaries was about 90% in Al, 20% in Cu and 20% in Ni. Against less certain measurements it was about 50% in Au and 80% in Mo. Aluminium's coherent twin resisted 9 times as much as in its one measurement, in each of two programs. Earlier studies by this method missed too, as real boundaries in bulk metals resisted more than the calculated ones."}, {"for": ["Pt (fcc)"], "about": "The resistance leaves out the perfect crystals' ballistic one. This method missed its lab check. As a share of what measured polycrystals show for each boundary crossed, which is itself uncertain by up to twofold, the median resistance of clean coincidence boundaries was about 90% in Al, 20% in Cu and 20% in Ni. Against less certain measurements it was about 50% in Au and 80% in Mo. Aluminium's coherent twin resisted 9 times as much as in its one measurement, in each of two programs. Earlier studies by this method missed too, as real boundaries in bulk metals resisted more than the calculated ones."}], "members": [{"member": "Cu (fcc)", "note": "Few or none of the search's random starts led straight to this form, so a lower one may well exist. The bicrystal in which it was searched was distorted even in its grains' middles, so thicker grains may have another form.", "r²SCAN": 0.216, "PBEsol": 0.214, "LAK": 0.224}, {"member": "Ag (fcc)", "note": "Few or none of the search's random starts led straight to this form, so a lower one may well exist. A lower candidate was set aside, since its grains had distorted to their middles or its relaxation hadn't ended. The bicrystal in which it was searched was distorted even in its grains' middles, so thicker grains may have another form.", "r²SCAN": 0.199, "PBEsol": 0.217, "LAK": 0.192}, {"member": "Al (fcc)", "r²SCAN": 0.337, "PBEsol": 0.303, "LAK": 0.343}, {"member": "Au (fcc)", "r²SCAN": 0.186, "PBEsol": 0.194, "LAK": 0.179, "PBEsol+SOC": 0.212}, {"member": "CoAl (CsCl type)"}, {"member": "Ir (fcc)", "note": "Its disturbed atoms lie in separate layers, or spread over more than 9 Å, so it may include a fault beside the named boundary, and its values are those of the whole.", "r²SCAN": 0.647, "PBEsol": 0.634, "LAK": 0.676, "PBEsol+SOC": 0.689}, {"member": "IrAl (CsCl type)", "note": "In r²SCAN, PBEsol, LAK and PBEsol+SOC: a crystal's potential in the slab strays from its bulk's by over 0.15 eV somewhere, so the slab may be too short. In the transmission's longer slab r²SCAN leaves a force of 0.17 eV/Å on a relaxed atom.", "r²SCAN": 7.98, "PBEsol": 7.44, "LAK": 9.45, "PBEsol+SOC": 8.27}, {"member": "Mo (bcc)", "note": "In the transmission's longer slab r²SCAN leaves a force of 0.12 eV/Å on a relaxed atom.", "r²SCAN": 0.827, "PBEsol": 0.79, "LAK": 0.877}, {"member": "NiAl (CsCl type)", "r²SCAN": 0.54, "PBEsol": 0.531, "LAK": 0.556}, {"member": "Pd (fcc)"}, {"member": "Pt (fcc)"}, {"member": "Rh (fcc)", "note": "Few or none of the search's random starts led straight to this form, so a lower one may well exist. The bicrystal in which it was searched was distorted even in its grains' middles, so thicker grains may have another form.", "r²SCAN": 0.397, "PBEsol": 0.407, "LAK": 0.386}, {"member": "RhAl (CsCl type)", "r²SCAN": 3.7, "PBEsol": 3.47, "LAK": 4.18}, {"member": "RuAl (CsCl type)", "r²SCAN": 0.811, "PBEsol": 0.776, "LAK": 0.856}, {"member": "Ta (bcc)", "note": "The bicrystal in which it was searched was distorted even in its grains' middles, so thicker grains may have another form.", "r²SCAN": 0.775, "PBEsol": 0.72, "LAK": 0.847, "PBEsol+SOC": 0.731}, {"member": "TiN (rock salt)", "note": "In the transmission's longer slab r²SCAN leaves a force of 0.24 eV/Å on a relaxed atom.", "r²SCAN": 0.719, "PBEsol": 0.722, "LAK": 0.717}, {"member": "W (bcc)", "note": "In the transmission's longer slab r²SCAN leaves a force of 0.16 eV/Å on a relaxed atom.", "r²SCAN": 1.5, "PBEsol": 1.37, "LAK": 1.77, "PBEsol+SOC": 1.57}]}]}